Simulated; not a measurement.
{"formula": "YbCo6Ge6", "space_group": "P6/mmm", "property": "phonon-limited electrical resistivity", "method": {"name": "An attempt at harmonic phonons and their coupling to each spin's electrons by linear response in PBEsol, without spin–orbit coupling", "program": "dft", "known_error": "It leaves out magnons and disorder of the spins, and in our tests it gave 0.24 to 0.79 times the measured resistivities of seven magnets that are ordered at 300 K, and Fe's current a polarisation of 21%, against 77% measured in a film (arXiv:2412.20531), but no crystal in those tests has f electrons among its bands."}, "notes": ["It's in PBEsol since we don't run r²SCAN's linear response on magnets.", "The remaining notes are on the crystal's structure and ground state.", "r²SCAN binds trivalent Yb too weakly, by about 0.6 eV for each Yb atom beyond its usual error, and divalent YbCl₂ by 0.4, in our tests against measurement. It also puts Yb's filled 4f levels too high, which narrows the gap of a compound of divalent Yb or closes it. r²SCAN puts the magnetic metals Cr, Fe and Co too low in energy beside many of their compounds, so one that has been made can seem unstable, most of all where that element is among its competing phases.", "A non-collinear magnetic order, of which none was calculated, may be lower.", "r²SCAN can give a metal moments that are too large, or that the real one lacks, and can choose the wrong order."], "caution": "The crystal's structure or ground state is in some doubt; see the notes after the results.", "values": {"resistivity_300K_microohm_cm": null}, "structure": {"cell": {"a": 5.063, "c": 7.847}, "sites": [["Yb", "1a", 0, 0, 0], ["Co", "6i", 0.5, 0, 0.2517], ["Ge", "2c", "1/3", "2/3", 0], ["Ge", "2d", "1/3", "2/3", 0.5], ["Ge", "2e", 0, 0, 0.3444]], "relaxed_in": "r²SCAN", "starting_structure": "a calculated one from the Materials Project"}, "ground_state": {"method": "r²SCAN", "program": "dft", "energy_above_hull_meV_per_atom": 62, "magnetic_order": "antiferromagnetic"}, "notes_on_the_results": {"notes": ["No value is given. PBEsol loses its moments, so the response would be of another state than the ground state's. Either state may be the real one. PBEsol treats the f electrons of Yb as ordinary band electrons, which is wrong where they are nearly localised. Semilocal functionals put Yb's filled 4f levels too high, which makes metals of some of its compounds that are really insulators, and this may be one.", "The remaining notes are on the crystal's structure and ground state.", "In its magnetic order, a distortion strains the crystal by up to 1.0% and shifts atoms by up to 0.01 Å, which is averaged out in the structure that is given.", "Spin–orbit coupling takes the ground state's density of states at the Fermi level from 0.50 to 0.71 per eV per atom. So large a change may come from a sharp peak, and is then unreliable."]}, "run_times": {"this_property": ["PBEsol single point (13 atoms, 75 k-points, spin-polarised): 27 s on 4 vCPUs (Intel Xeon).", "PBEsol single point (13 atoms, 600 k-points, spin-polarised): 54 s on 16 vCPUs (AMD EPYC).", "PBEsol relaxation, 2 runs (13 atoms): 24 s (240 k-points, 6 steps) and 24 s (600 k-points, 3 steps) on 16 vCPUs (Intel Xeon).", "Together these used 29 vCPU-minutes."]}}